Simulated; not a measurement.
{"formula": "Mn3O4", "space_group": "I4_1/amd", "property": "the electronic and static permittivities, Born charges and optical vibrations at Γ", "method": {"name": "the dielectric response, starting from the crystal as relaxed in PBE+D3", "program": "our DFT code", "run_in": "PBE+D3", "as_run": ["Our DFT code calculated the response to a field and the vibrations at Γ by perturbation theory in PBE+D3, for the relaxed crystal, in its magnetic order and averaged over that order's domains."], "by_quantity": ["birefringence: PBE+D3, of the electrons alone, at long wavelengths; in size", "refractive index: PBE+D3, of the electrons alone, at long wavelengths"], "in_general": "Perturbation theory gives the electronic permittivity and, except in most magnets, the Born charges. Where it can't take the ground state's functional, another stands in. Harmonic vibrations give the ions' part. Against measurements, r²SCAN's electronic permittivity was typically 5% off (HSE06's 2%), at worst 31% high or 66% low, and the top frequency 3%. Across 120 crystals, r²SCAN's static permittivity was typically 4% off below 20, and 21% above. Our DFT code gives the electrons' response and force constants. A repeat uses VASP. Our own scripts take slopes where runs give only forces or Berry phases, impose symmetry and sum rules, find the modes, and apply Gonze and Lee's formulas.", "caveats": ["In our tests r²SCAN's ε∞ was 7% above measurement in GaAs, but 29% in Cu₂O, whose band edge has d states."]}, "notes": ["Our DFT code calculated the response to a field and the vibrations at Γ by perturbation theory in PBE+D3, for the relaxed crystal, in its magnetic order and averaged over that order's domains."], "caution": "Some of these results are doubtful; see the notes after them.", "structure": {"origin_choice": 2, "cell": {"a": 5.728, "c": 9.433}, "sites": [["Mn", "4a", 0, 0.75, 0.125], ["Mn", "8d", 0, 0, 0.5], ["O", "16h", 0, 0.0248, 0.2556]], "relaxed_in": "PBE+D3", "starting_structure": "a measured one from the Crystallography Open Database"}, "values": {"electronic_permittivity": 9.03, "static_permittivity": 16.1, "refractive_index": 3.005, "birefringence": 0.392, "lowest_optical_vibration_at_Γ_in_cm⁻¹": 112, "highest_vibration_at_Γ_without_the_longitudinal_shift_in_cm⁻¹": 594, "highest_vibration_at_Γ_with_the_longitudinal_shift_in_cm⁻¹": 618}, "notes_on_the_results": {"notes": ["Electronic permittivity ε∞, with the ions held: 9.80 in the plane of a and b and 7.50 along c, with a mean of 9.03. Well below the gap and above the vibrations, the mean gives a refractive index of 3.005, and the birefringence is 0.392, with the lower index for a field along c. In PBE+D3, whose gaps are usually too narrow, the least direct gap is only 0.83 eV, so the index and the figures that follow from it may be too large. In our tests r²SCAN's ε∞ was 7% above measurement in GaAs, but 29% in Cu₂O, whose band edge has d states.", "Born charges in e, as means over directions: Mn1 +2.21, Mn2 +3.08 (principal values +2.08, +2.29 and +4.86), O −2.09 (principal values −2.63, −2.13 and −1.52).", "Static permittivity, with the ions free and the cell held: 16.2 in the plane of a and b and 16.0 along c, with a mean of 16.1. Of the 7.10 that the ions add to the mean, 2.92 comes from the vibration at 468 cm⁻¹ (kinetic energy 67% O and 33% Mn) and 1.97 from that at 249 cm⁻¹ (67% O and 33% Mn). The lowest vibration that adds 0.1 or more is at 144 cm⁻¹ (94% Mn), and adds 0.11. The polar vibrations' mean frequency, weighted by what each adds and taken over inverse squares, is 289 cm⁻¹. That leaves out those under 144 cm⁻¹, which together add only 0.07.", "Optical vibrations at Γ, without the longitudinal shift, run from 112 to 594 cm⁻¹, and number 39. The lowest one's kinetic energy is 82% Mn and 18% O, and the highest one's 85% O and 15% Mn. With the field that a long polar wave brings, the highest frequency in any direction is 618 cm⁻¹, and that vibration's kinetic energy is 71% O and 29% Mn."], "on_the_method": {"caveats": ["In PBE+D3, whose gaps are usually too narrow, the least direct gap is only 0.83 eV, so the index and the figures that follow from it may be too large.", "D3's coefficients change steeply with this crystal's size, which may have given it a false cell, energy, modulus or magnetic order."]}}, "run_times": {"this_calculation": ["Our DFT code, PBE+D3 DFPT Γ-point phonons, permittivity and Born charges with their ground state (14 atoms, 144 k-points, 288-point k-mesh for the field's response in a reduced basis, spin-polarised): 8.2 min on 16 vCPUs (AMD EPYC)."]}}